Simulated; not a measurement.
{"formula": "LaNi5B2", "space_group": "Immm", "property": "optical response and colour of a metal", "method": {"name": "r²SCAN", "program": "dft", "known_error": "In our tests on 21 metals, its reflectance near 633 nm missed the measured one by 4 percentage points in the median, but by 19 to 28 in copper, TiN and AuAl₂, and in an earlier test by 38 in VN."}, "notes": ["The spectrum is that of independent particles, without local fields or spin–orbit coupling. The free electrons' damping isn't calculated, but taken as 0.1 eV. The transitions between bands are smeared by 0.1 eV, and their lifetimes, which would smooth peaks and dips, are left out.", "A reflectance is a flat surface's at normal incidence, and the colour is that of its mirror reflection in daylight. They and ε are means over polarisations. The film is free-standing and has that mean ε, and the sunlight is AM1.5G. The sphere is far smaller than the wavelength, and a value for a range is a mean over photon energy.", "r²SCAN misplaces the f levels of La, so the transitions from or to them are unreliable.", "The lowest plasmon is taken as the first energy at which ε₁ rises through zero with an ε₂ under 2, or under 5 if that zero is sharp. The strongest peak of energy loss can lie far higher. Over 8 eV ε₁ often grazes zero, so the plasmon can be many eV wide, and another zero could have counted. Its energy hasn't been tested against measurement."], "values": {"unscreened_plasma_energy_of_free_electrons_eV": 3.95, "least_unscreened_plasma_energy_over_polarisations_eV": 3.25, "polarisation_of_plasmon_and_onset": "along b", "lowest_plasmon_eV": 15.35, "interband_onset_eV": null, "reflectance_percent": {"450 nm": 56, "550 nm": 61, "633 nm": 63, "650 nm": 63}, "permittivity_at_633_nm": {"ε1": -6.4, "ε2": 25}, "interband_ε2": {"0.5 eV": 53, "0.75 eV": 38, "1 eV": 38, "1.25 eV": 41, "1.5 eV": 37, "2 eV": 24, "3 eV": 14, "5 eV": 6.0}, "plasmonic_quality_−ε1/ε2_at_633_nm": 0.25, "colour_CIELAB": {"L*": 82, "a*": 0, "b*": 4, "C*": 4}, "sunlight_absorbed_by_an_opaque_piece_percent": 38, "daylight_through_a_10_nm_film_percent": 20, "width_of_hyperbolic_range_eV": 0.0, "absorption_of_a_small_sphere_in_water_um2_per_um3": {"400 to 700 nm": 15, "700 to 1350 nm": 3.7}, "mean_interband_ε2_from_800_to_2500_nm": 40}, "structure": {"cell": {"a": 3.459, "b": 6.159, "c": 8.761}, "sites": [["La", "2a", 0, 0, 0], ["Ni", "2d", 0.5, 0, 0.5], ["Ni", "8l", 0, 0.1886, 0.3356], ["B", "4j", 0.5, 0, 0.273]], "relaxed_in": "r²SCAN", "starting_structure": "a calculated one from the Alexandria database"}, "ground_state": {"method": "r²SCAN", "program": "dft", "energy_above_hull_meV_per_atom": 68, "magnetic_order": "none"}, "notes_on_the_results": {"notes": ["The free electrons' plasma energy is 3.95 eV (4.1 along a, 4.4 along b and 3.2 along c). The plasmon is given for light polarised along b, where the crystal conducts best. That polarisation's ε₁ first rises through zero at 0.87 eV, but with an ε₂ of 39 that is too damped to count as a plasmon. The lowest zero that is sharp, or has little loss, is the plasmon at 15.35 eV.", "For light polarised along b, the ε₂ of the transitions between bands is already over 1 at 0.3 eV, the lowest energy that is looked at, so no onset is given. A clear window, in which it stays under 1 just above the plasmon, is looked for only where the plasmon lies under 5 eV.", "At 633 nm, depending on the polarisation, it reflects 59% along a, 68% along b and 62% along c, a contrast of 9 points.", "The absorption of a small sphere of it in water has no strong, clear peak between 0.5 and 5 eV, but rises to 75 μm² per μm³ by 5 eV. The sphere's plasmon needs ε₁ near −3.5 and a small ε₂.", "From 5.08 eV to 6.10 eV, ε₁ is negative for one polarisation and positive for another, and that is the widest of several such stretches. But to count as hyperbolic it has to be larger in size than ε₂ in both, and no such range is 0.05 eV wide. Within that stretch it comes nearest at 5.56 eV, where ε is −2.2 + 5.0i along a, −0.72 + 6.4i along b and 0.81 + 5.7i along c."]}, "run_times": {"this_property": ["r²SCAN single point with independent-particle optics (8 atoms, 640 k-points, 160-point k-mesh for the optics, 123 bands, k·p interpolation between the k-points): 80 s on 4 vCPUs (AMD EPYC)."]}}